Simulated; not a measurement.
{"formula": "RbAuI3", "space_group": "C2/m", "property": "an insulator's quasiparticle gap, as photoemission measures it", "method": {"name": "G₀W₀, starting from the crystal as relaxed in r²SCAN+rVV10", "program": "dft", "settings": {"start": "r²SCAN"}, "as_run": ["G₀W₀ from r²SCAN, by the DFT code, on the structure that r²SCAN+rVV10 relaxed in the DFT code, with the screening's full dependence on frequency and without spin–orbit coupling or phonons."], "by_quantity": ["band gap, least direct gap: G₀W₀ from r²SCAN"], "in_general": "One step of many-body perturbation theory corrects a starting functional's band edges for screened exchange and correlation. Excitons, phonons and spin–orbit coupling, which usually lower absorption edges, are left out. Started from r²SCAN it averaged 0.1 eV above 24 simple solids' measured gaps, and started from HSE06 0.3, scattering by 0.2. From r²SCAN, shallow filled d levels left gaps too narrow, by 1.4 eV in CuCl and 0.5 in ZnO, probably partly because our basis is incomplete. The DFT code calculates the quasiparticle levels. Our own scripts extrapolate them in plane waves and k-points, interpolate the corrections onto the crystal's denser bands, and for heavy atoms may estimate spin–orbit coupling from its effect in r²SCAN."}, "notes": ["G₀W₀ from r²SCAN, by the DFT code, on the structure that r²SCAN+rVV10 relaxed in the DFT code, with the screening's full dependence on frequency and without spin–orbit coupling or phonons."], "caution": "Some of these results are doubtful; see the notes after them.", "values": {"band_gap_by_G₀W₀_from_r²SCAN_in_eV": 1.03, "least_direct_gap_by_G₀W₀_from_r²SCAN_in_eV": 1.08, "excess_of_the_least_direct_gap_over_the_band_gap_by_G₀W₀_from_r²SCAN_in_eV": 0.05}, "structure": {"cell": {"a": 13.411, "b": 7.923, "c": 8.559, "beta": 119.11}, "sites": [["Rb", "4i", 0.2265, 0, 0.7223], ["Au", "2a", 0, 0, 0], ["Au", "2d", 0, 0.5, 0.5], ["I", "4i", 0.2221, 0, 0.1485], ["I", "8j", 0.0355, 0.2625, 0.3094]], "relaxed_in": "r²SCAN+rVV10", "starting_structure": "a measured one from the Crystallography Open Database"}, "notes_on_the_results": {"notes": ["Band gap by G₀W₀: 1.03 eV, indirect, from a point near k = (0.57, 0, −0.46) to the zone-boundary point k = (0.5, 0.5, 0). The least direct gap is 1.08 eV, at a point near k = (0.01, 0.48, 0). Other k-points, in another valley or along a flat band, lie so near an edge in energy that whether the gap is direct is too close to tell. Taken at face value, the valence band is 0.05 eV lower at a point near k = (0, 0.46, 0) than at a point near k = (0.57, 0, −0.46), and the conduction band is about as high at a point near k = (0, 0.5, 0) as at the zone-boundary point k = (0.5, 0.5, 0). In r²SCAN+rVV10 the conduction-band bottom is at a point near k = (0, 0.5, 0), where G₀W₀'s band is too near its own bottom to tell which is lower. Here k is in the reciprocal axes of the conventional cell.", "In r²SCAN without rVV10, G₀W₀'s two edge states lie 0.57 eV apart. With bare exact exchange in place of r²SCAN's exchange and correlation they would lie 4.5 eV apart, so screening takes back 3.5 eV. The quasiparticles' weights Z are 0.70 at the top and 0.71 at the bottom.", "Convergence: 32 k-points, with the screening and the empty bands cut off at 100 eV, give an unconverged 1.07 eV. Extrapolating the mesh, from 16 and 32 points, changes that by +0.02 eV. Extrapolating the basis, by runs with harder PAW files and cutoffs of up to 260 eV on a coarser mesh, and by a remainder that is fitted to higher cutoffs in small cells, changes it by −0.06 eV. An edge lies between the mesh's points, where the correction is interpolated. The numerical error is about ±0.15 eV, mostly from carrying the basis's effect from the coarser mesh to the edge states."], "on_the_method": {"caveats": ["An edge lies between the mesh's points, where the correction is interpolated. The numerical error is about ±0.15 eV, mostly from carrying the basis's effect from the coarser mesh to the edge states."], "uncertainty_of_the_calculation": {"band gap": "0.15 eV"}}}, "run_times": {"this_calculation": ["G₀W₀@r²SCAN quasiparticle energies with their ground state, 4 runs (10 atoms): from 15 s (1 k-point, 981 bands, 100 eV screening cutoff) to 64 s (2×2×2 k-mesh, 981 bands, 100 eV screening cutoff) on 4 vCPUs (Intel Xeon), summing to 2.7 min.", "G₀W₀@r²SCAN quasiparticle energies with their ground state, 2 runs (10 atoms): 40 s (16 k-points, 981 bands, 100 eV screening cutoff) and 66 s (1 k-point, 3,861 bands, 260 eV screening cutoff) on 16 vCPUs (AMD EPYC).", "G₀W₀@r²SCAN quasiparticle energies with their ground state (10 atoms, 32 k-points, 981 bands, 100 eV screening cutoff): 41 s on 60 vCPUs (AMD EPYC).", "r²SCAN+rVV10 single point with band energies, 3 runs (10 atoms, 60 k-points, bands at 4 k-points): 18 to 19 s each on 4 vCPUs (Intel Xeon), summing to 55 s.", "r²SCAN single point, 2 runs (10 atoms): 11 s (24 k-points) and 30 s (100 k-points) on 4 vCPUs (AMD EPYC).", "r²SCAN single point with band energies, 2 runs (10 atoms, 60 k-points): 12 s (bands at 59 k-points) and 18 s (bands at 118 k-points) on 16 vCPUs (AMD EPYC).", "r²SCAN single point with band energies, 5 runs (10 atoms): from 11 s (48 k-points, bands at 9 k-points) to 30 s (60 k-points, bands at 30 k-points) on 4 vCPUs, summing to 1.7 min.", "r²SCAN+SOC single point with band energies, 2 runs (10 atoms, 48 k-points): 41 s (bands at 9 k-points) and 49 s (with a search for the band edges over many further k-points) on 16 vCPUs (Intel Xeon).", "Together these used 2.1 vCPU-hours."]}}